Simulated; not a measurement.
{"formula": "Cu4OF6", "space_group": "P4_2/nmc", "property": "a calculation that gave no result", "of": {"calculation": "magnetocrystalline anisotropy", "settings": {"functional": "r2SCAN", "self-consistent": false}}, "method": {"name": "magnetocrystalline anisotropy, for the crystal as relaxed in r²SCAN+U (U = 3 eV on Cu)", "program": "dft"}, "notes": ["The remaining notes are on the crystal's structure and ground state.", "In our tests on five chlorides and bromides, the gap in r²SCAN with a U was up to 1.5 eV too narrow. We have tested no fluoride, whose gap may be several eV too narrow.", "r²SCAN+U can choose the wrong magnetic order, or give one to a crystal that really has none."], "caution": "The crystal's structure or ground state is in some doubt; see the notes after the results.", "structure": {"origin_choice": 2, "cell": {"a": 6.766, "c": 5.096}, "sites": [["Cu", "8g", 0.25, 0.5037, 0.0683], ["O", "2a", 0.75, 0.25, 0.75], ["F", "4d", 0.25, 0.25, 0.4225], ["F", "8f", 0.5378, 0.4622, 0.25]], "relaxed_in": "r²SCAN+U (U = 3 eV on Cu)", "starting_structure": "a calculated one from the Materials Project"}, "ground_state": {"method": "r²SCAN+U", "program": "dft", "energy_above_hull_meV_per_atom": 43, "magnetic_order": "antiferromagnetic"}, "notes_on_the_results": {"notes": ["The anisotropy is not settled, since the spins' response to spin–orbit coupling could not be solved in second variation. Self-consistent runs, which don't need that response, weren't made.", "The remaining notes are on the crystal's structure and ground state.", "Learned potentials relaxed some other structures of this formula and put them higher, and DFT didn't calculate them, so one may still be lower."]}, "run_times": {"this_calculation": ["r²SCAN single point with force-theorem magnetic anisotropy, stopped by an error (44 atoms, 3×3×3 k-mesh, spin-polarised): 72 s on 16 vCPUs (AMD EPYC).", "r²SCAN single point (44 atoms, 3×3×3 k-mesh, spin-polarised): 31 s on 16 vCPUs (AMD EPYC).", "pymatgen, Ewald sums of magnetic dipoles: 1 s on 4 vCPUs (AMD EPYC).", "Together these used 28 vCPU-minutes."]}}